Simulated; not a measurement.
{"formula": "YbYSe3", "space_group": "Cmcm", "property": "band gap", "method": {"name": "HSE06, without phonons or spin–orbit coupling", "program": "dft", "known_error": "We have no test on such magnets, and in our tests on 44 magnetic insulators of 3d metals HSE06 missed the measured gap by 0.7 eV on average."}, "notes": ["Whether the gap is direct is judged in the zone of the magnetic cell, which is twice as large as the crystal's primitive cell and folds its bands.", "HSE06 with spin–orbit coupling isn't set up here for magnets.", "Spin–orbit coupling, which is left out, splits a partly filled f shell, and may change this gap markedly.", "The remaining notes are on the crystal's structure and ground state.", "r²SCAN binds trivalent Yb too weakly, by about 0.6 eV for each Yb atom beyond its usual error, and divalent YbCl₂ by 0.4, in our tests against measurement. It also puts Yb's filled 4f levels too high, which narrows the gap of a compound of divalent Yb or closes it.", "r²SCAN+rVV10 can give a metal moments that are too large, or that the real one lacks, and can choose the wrong order."], "caution": "The crystal's structure or ground state is in some doubt; see the notes after the results.", "structure": {"cell": {"a": 3.933, "b": 12.991, "c": 9.837}, "sites": [["Yb", "4a", 0, 0, 0], ["Y", "4c", 0, 0.2501, 0.25], ["Se", "4c", 0, 0.9063, 0.25], ["Se", "8f", 0, 0.3531, 0.5706]], "relaxed_in": "r²SCAN+rVV10", "starting_structure": "a guess, made by putting other elements into another crystal's structure, and relaxing or resizing it with learned potentials"}, "values": {"band_gap_eV": 0.96, "gap_type": "indirect", "least_direct_gap_eV": 1.08, "band_gap_with_spin_orbit_eV": null, "sizes_of_the_largest_moments_within_atomic_spheres_μB": {"Yb": 0.95}}, "ground_state": {"method": "r²SCAN+rVV10", "program": "dft", "energy_above_hull_meV_per_atom": 49, "band_gap_eV": 0.0, "band_gap_with_spin_orbit_eV": 0.0, "magnetic_order": "antiferromagnetic"}, "notes_on_the_results": {"notes": ["The structure was relaxed as a metal's, since r²SCAN+rVV10 leaves it no gap.", "The remaining notes are on the crystal's structure and ground state.", "With an open 4f shell on Yb, the crystal may really have a gap: in our tests r²SCAN left none in NaYbS₂, to which HSE06 gave 2.2 eV.", "Spin–orbit coupling takes the ground state's density of states at the Fermi level from 0.36 to 0.49 per eV per atom."]}, "run_times": {"this_property": ["HSE06 single point with band energies, 2 runs (20 atoms, 36 k-points, spin-polarised): 84 min (bands at 10 k-points) and 2.0 h (bands at 7 k-points) on 32 vCPUs (Intel Xeon)."]}}